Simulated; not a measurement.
{"formula": "Sr2Bi2O5", "space_group": "P2_1/m", "property": "point defect", "of": {"defect": "Ce on Bi's site", "site": ["Bi", "2e", 0.617, 0.25, 0.0364]}, "method": {"name": "HSE06 supercell at one k-point, with the atoms held where r²SCAN left them after a search in PBEsol, and corrected for its size", "program": "VASP 6.6.1, with our DFT code for the band gap and the permittivities, and pydefect 0.10.1 for the correction", "known_error": "Levels of a 4f shell weren't checked against measurement, but in r²SCAN Eu's lay 1.1 and 2.9 eV nearer the valence band, in two crystals, than an empirical model of spectra puts them."}, "notes": ["Charges from +1 to −1 were calculated, in a supercell of 54 atoms whose images lie 9.7 Å apart. There, at one mean-value k-point, away from Γ, VASP relaxed nine defect structures with PBEsol, and then, with r²SCAN, the best at each charge that the defect held. A relaxation stops, often at its first step in the second functional, once it is predicted to gain under 4 meV more in the first or 8 meV in the second, and that gain is counted. One that runs out of steps may have up to 50 meV left. The size correction (after Kumagai and Oba) uses a static permittivity of 8.6 to 10.5 by axis. Of two sites it is on the one that is lowest at a charge of +1, by 0.05 eV in PBEsol. Its other charges were started only there, and on another site its levels may differ.", "Only the nearest neighbours are listed, so longer bonds may be left out.", "In such a compound of Bi, HSE06's gap may be too wide as well as too narrow, and the levels' depths err with it."], "caution": "Some of these results are doubtful; see the notes after them.", "values": {"host_band_gap_eV": 3.21, "stable_charges": [1, 0], "further_charges_may_be_stable": true, "transition_levels": [{"charges": "+1/0", "above_valence_band_eV": 2.45, "below_conduction_band_eV": 0.76}]}, "structure": {"cell": {"a": 7.433, "b": 6.186, "c": 7.666, "beta": 104.49}, "sites": [["Sr", "2e", 0.1058, 0.25, 0.1495], ["Sr", "2e", 0.1325, 0.25, 0.6579], ["Bi", "2e", 0.617, 0.25, 0.0364], ["Bi", "2e", 0.6333, 0.25, 0.5256], ["O", "2e", 0.5162, 0.25, 0.7518], ["O", "4f", 0.1719, 0.5106, 0.4091], ["O", "4f", 0.1865, 0.5106, 0.9276]], "relaxed_in": "r²SCAN", "starting_structure": "a calculated one from the Materials Project"}, "ground_state": {"method": "r²SCAN", "program": "our DFT code", "energy_above_hull_meV_per_atom": 0, "magnetic_order": "none"}, "notes_on_the_results": {"notes": ["VASP then ran HSE06 on two of the defect's structures and on the perfect cell, with the atoms held. Those are the states that were stable in r²SCAN or might become so, with any other spin that lay lowest in PBEsol but that neither of the two could hold, and the hybrid hasn't tested any other charge. The valence-band top is the perfect cell's highest level, moved by r²SCAN's step from its k-point to the true top, and the gap of 3.2 eV is HSE06's by our DFT code. These values leave out spin–orbit coupling, which narrows the ground state's gap by 0.06 eV.", "As the Fermi level rises through the gap, the defect's charge goes from +1 to 0. (+1/0) lies 2.45 eV above the valence-band top and 0.76 eV below the conduction-band bottom. No negative state was found to be stable in the gap (but no starting structure put a second electron into the first one's distortion).", "Counting from the valence-band top, the study from r²SCAN's energies, in the same gap, has (+1/0) at 1.46 eV. That study's energy at a charge of 0 isn't plain r²SCAN's, whose self-interaction tends to spread a carrier. The trapped electron's energy is taken from its orbital, as calculated in the same structure without that carrier. Not all of that study's levels are settled.", "At a charge of +1, it has 5 O at 2.08 to 2.44 Å, where Bi had 3 O at 2.05 to 2.12 Å, and lies 0.4 Å off the site, and 2 O atoms have moved 0.7 to 0.8 Å towards the defect's site. At a charge of 0, with one unpaired electron and 96% of the atoms' spin on one Ce, it has 3 O at 2.14 to 2.20 Å, where Bi had 3 O at 2.05 to 2.12 Å, and lies 0.4 Å off the site.", "At a charge of 0, HSE06 leaves a force of 0.8 eV/Å, net of any in the perfect cell, on an atom, so that state might gain up to some tenths of an eV by relaxing. With self-interaction taken out, the study in r²SCAN traps an electron 1.75 eV from the conduction-band bottom, at a charge of 0. Methods can differ by half an eV or more on such a carrier, even on one structure.", "Where Ce has a partly filled d or f shell, its levels are less sure, since its structures and spins come from semilocal functionals, and a hybrid too can misplace such a shell. Spin–orbit coupling is left out, though it is strong in the f shell of Ce. At a charge of −1 the extra electrons spread widely from each of the search's usual starting structures that settled in PBEsol, whose conduction band lies too low. So three distorted starting structures were relaxed again at a k-point where that band lies 0.32 eV higher. None gave a settled structure with those electrons localised in the gap. A DX centre isn't ruled out.", "The remaining notes are on the crystal's structure and ground state.", "Without spin–orbit coupling, a wide gap in r²SCAN of an oxide of Bi is typically within about 10% of the measured edge of absorption."]}, "run_times": {"this_property": ["Our DFT code, r²SCAN single point (18 atoms, 24 k-points): 19 s on 4 vCPUs (Intel Xeon Platinum 8259CL).", "Our DFT code, HSE06 single point with band energies (18 atoms, 24 k-points, bands at 3 k-points): 1.8 min on 16 vCPUs (AMD EPYC).", "Our DFT code, r²SCAN single point with band energies (18 atoms, 75 k-points, bands at 4 k-points): 19 s on 4 vCPUs (AMD EPYC).", "Our DFT code, r²SCAN DFPT Γ-point phonons, permittivity and Born charges with their ground state (18 atoms, 48 k-points, further k-points of its own for the field's response): 92 s on 16 vCPUs (AMD EPYC).", "pydefect, finite-size charge corrections, 16 runs: 2 to 3 s each on 4 vCPUs, summing to 36 s.", "Its runs, timed or not, include those on the perfect crystal, and the semilocal search for the defect's structures."]}}